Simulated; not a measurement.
{"formula": "Cu3(TeO3)2Br2", "space_group": "C2/m", "property": "Bader charges", "method": {"name": "r²SCAN+U+rVV10 (U = 3 eV on Cu), with Bader's analysis of the density", "program": "our DFT code", "known_error": "In our tests on over 100 crystals, our DFT code's and VASP's mean charges of an element differed by 0.01 e in the median, and by about 0.3 e at most, in perchlorates, where our DFT code's match a calculation with all the electrons."}, "notes": ["A Bader charge is not an oxidation state: in a salt it's usually smaller, and in an alloy it also counts how the atoms share the space.", "Our own script averages the atoms' charges, and gives any maximum of the density on a bond between two like atoms of a non-metal or metalloid to those atoms.", "The values leave out spin–orbit coupling.", "The remaining notes are on the crystal's structure and ground state.", "In our tests on ten oxides and oxychlorides of divalent Cu, the gap in r²SCAN with a U missed measured ones by 0.4 eV on average, and was from 1.0 too narrow to 0.4 too wide.", "r²SCAN+U+rVV10 can choose the wrong magnetic order, or give one to a crystal that really has none."], "values": {"mean_charges_e": {"Cu": 1.21, "Te": 2.28, "Br": -0.58, "O": -1.17}, "mean_basin_volumes_Å3": {"Cu": 10.9, "Te": 20.9, "Br": 35.5, "O": 13.3}}, "structure": {"cell": {"a": 9.301, "b": 6.258, "c": 8.145, "beta": 108.22}, "sites": [["Cu", "2a", 0, 0, 0], ["Cu", "4i", 0.4149, 0, 0.138], ["Te", "4i", 0.1603, 0, 0.7359], ["Br", "4i", 0.2883, 0, 0.3613], ["O", "4i", 0.3601, 0, 0.871], ["O", "8j", 0.0833, 0.1961, 0.8682]], "relaxed_in": "r²SCAN+U+rVV10 (U = 3 eV on Cu)", "starting_structure": "a measured one from the Crystallography Open Database"}, "ground_state": {"method": "r²SCAN+U+rVV10", "program": "our DFT code", "energy_above_hull_meV_per_atom": 12, "magnetic_order": "antiferromagnetic"}, "run_times": {"this_property": ["Our DFT code, r²SCAN+U+rVV10 single point with Bader charges (26 atoms, 90 k-points, spin-polarised): 54 s on 16 vCPUs (AMD EPYC)."]}}